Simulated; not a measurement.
{"formula": "WMo2Se2S4", "space_group": "P3m1", "property": "effective masses", "method": {"name": "r²SCAN+rVV10 without spin–orbit coupling or phonons, as the bare bands' conductivity masses, averaged over each edge's carriers at 300 K", "program": "The DFT code and BoltzTraP2 26.3.1", "known_error": "In our tests against HSE06 with spin–orbit coupling, r²SCAN's mean masses were 8% off for the electrons of 12 semiconductors and 13% off for the holes of nine, which were mostly too light."}, "notes": ["A carrier's mass is the harmonic mean over directions.", "The distance to the next band is the least at one k-point, among the states within 0.1 eV of the edge.", "Spin–orbit coupling on its heavy atoms can change the masses markedly.", "Values are capped at 50 mₑ. A heavier mass is only rough, and the interpolation's noise can make it far too light."], "caution": "Some of these results are doubtful; see the notes after them.", "values": {"electron_mass_mₑ": 0.66, "electron_masses_by_direction_mₑ": {"in the ab plane": 0.44, "along c": "over 50"}, "electron_density_of_states_mass_mₑ": 1.5, "effective_density_of_conduction_states_at_300_K_per_cm3": 4.6e+19, "conduction_bottom_at": "K", "distance_to_the_next_conduction_band_eV": 0.34, "hole_mass_mₑ": 0.99, "hole_masses_by_direction_mₑ": {"in the ab plane": 0.86, "along c": 1.4}, "hole_density_of_states_mass_mₑ": 0.93, "effective_density_of_valence_states_at_300_K_per_cm3": 2.2e+19, "valence_top_at": "A", "distance_to_the_next_valence_band_eV": 0.11}, "structure": {"cell": {"a": 3.212, "c": 19.619}, "sites": [["W", "1a", 0, 0, 0], ["Mo", "1a", 0, 0, 0.3461], ["Mo", "1b", "1/3", "2/3", 0.6725], ["Se", "1a", 0, 0, 0.5864], ["Se", "1a", 0, 0, 0.7587], ["S", "1b", "1/3", "2/3", 0.0789], ["S", "1b", "1/3", "2/3", 0.2674], ["S", "1b", "1/3", "2/3", 0.4248], ["S", "1b", "1/3", "2/3", 0.921]], "relaxed_in": "r²SCAN+rVV10", "starting_structure": "a calculated one from the Alexandria database"}, "ground_state": {"method": "r²SCAN+rVV10", "program": "dft", "energy_above_hull_meV_per_atom": 20, "magnetic_order": "none"}, "notes_on_the_results": {"notes": ["Electrons, whose edge lies at K: 0.44 mₑ in the ab plane and over 59000 along c, with a harmonic mean of 0.66. Their density-of-states mass, with all bands and valleys, is 1.50 mₑ. At the edge's own wavevector, the next band lies 0.34 eV higher. Among the states within 0.1 eV of the edge, that vertical distance is no smaller.", "With spin–orbit coupling the conduction bottom is at H, so the electrons' masses may differ from these.", "The remaining notes are on the crystal's structure and ground state.", "At its size, the gap in r²SCAN+rVV10 is typically 20 to 40% too narrow, by our tests, and can be under half the real one."]}, "run_times": {"this_property": ["r²SCAN+rVV10 single point with band energies, 2 runs (9 atoms, 200 k-points): 10 s (bands at 1 k-point) and 24 s (bands at 48 k-points) on 4 vCPUs (AMD EPYC).", "r²SCAN+rVV10 single point with band energies, 4 runs (9 atoms, 200 k-points): from 9 s (bands at 137 k-points) to 13 s (bands at 320 k-points) on 16 vCPUs (AMD EPYC), summing to 46 s.", "BoltzTraP2, band interpolation and Boltzmann transport (9 atoms, 4 bands, 293 irreducible k-points): 5 s on 4 vCPUs (AMD EPYC).", "Together these used 15 vCPU-minutes."]}}